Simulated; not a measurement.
{"formula": "VRh4Zn3", "space_group": "R-3m", "property": "electric field gradients and quadrupole couplings", "method": {"name": "r²SCAN", "program": "dft", "known_error": "In our tests on 74 crystals, 83 quadrupole couplings of various elements lay typically 10% from the measured ones, and within 25% four times in five, though small ones can be far off."}, "notes": ["The gradients are for atoms at rest. Vzz is the tensor's principal value of largest size. A coupling is the size of eQVzz/h, for the isotope's tabulated quadrupole moment Q (Stone, IAEA, INDC(NDS)-0833, 2021). A site's number counts its element's sites in the structure's order."], "caution": "Some of these results are doubtful; see the notes after them.", "structure": {"cell": {"a": 4.229, "c": 20.62}, "sites": [["V", "3a", 0, 0, 0], ["Rh", "6c", 0, 0, 0.1222], ["Rh", "6c", 0, 0, 0.3732], ["Zn", "3b", 0, 0, 0.5], ["Zn", "6c", 0, 0, 0.2487]], "relaxed_in": "r²SCAN", "starting_structure": "a guess, made by putting other elements into another crystal's structure, and relaxing or resizing it with learned potentials"}, "values": {"sites": {"V": {"Vzz_1e21_V_per_m2": -0.42, "asymmetry": 0.0, "Vzz_axis": "along c (towards a neighbouring Rh)", "isotope": "51V", "quadrupole_coupling_size_MHz": 0.53, "highest_NQR_line_MHz": 0.114}, "Rh1": {"Vzz_1e21_V_per_m2": 5.45, "asymmetry": 0.0}, "Rh2": {"Vzz_1e21_V_per_m2": -4.0, "asymmetry": 0.0}, "Zn1": {"Vzz_1e21_V_per_m2": 0.15, "asymmetry": 0.0, "isotope": "67Zn", "quadrupole_coupling_size_MHz": 0.434, "highest_NQR_line_MHz": 0.13}, "Zn2": {"Vzz_1e21_V_per_m2": 0.04}}}, "ground_state": {"method": "r²SCAN", "program": "dft", "energy_above_hull_meV_per_atom": 2, "magnetic_order": "none"}, "notes_on_the_results": {"notes": ["By Löwdin's projections, V's d orbitals hold 3.75 electrons, and dxy + dx²−y² − (dxz + dyz)/2 − dz² is −0.02, with z along the axis of Vzz. These counts move charge from anions to cations, so they compare only between sites with like neighbours, and to about 0.03 electron. A positive imbalance makes Vzz more positive, but uneven p orbitals, which aren't counted, often outweigh it.", "At Rh1, Rh2, Zn1 and Zn2, a coarser mesh of k-points may change the gradient by up to a quarter, or by 0.04 × 10²¹ V/m² where it is small.", "At Zn2 the asymmetry comes out as 0.00, and 67Zn's coupling and highest NQR line as 0.109 and 0.033 MHz. Only Vzz is given as a value, and it shows only that the gradient is near zero, since in a metal so small a one may be mostly the k-mesh's noise."]}, "run_times": {"this_property": ["r²SCAN single point with electric field gradients, 2 runs (8 atoms): 12 s (4,000 k-points) and 20 s (2,048 k-points) on 16 vCPUs.", "r²SCAN single point (8 atoms, 864 k-points): 38 s on 4 vCPUs (Intel Xeon).", "Together these used 11 vCPU-minutes."]}}